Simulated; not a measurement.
{"formula": "MoCoP", "space_group": "P-62m", "property": "electric field gradients and quadrupole couplings", "method": {"name": "r²SCAN", "program": "dft", "known_error": "In our tests on 74 crystals, none a known magnet or with a U, 83 quadrupole couplings lay typically 10% from the measured ones, but small ones can be far off, and in four salts with nearly degenerate d orbitals Fe's Mössbauer splittings were mostly 1.6 to 3 times too large."}, "notes": ["The gradients are for atoms at rest. Vzz is the tensor's principal value of largest size. A coupling is the size of eQVzz/h, for the isotope's tabulated quadrupole moment Q (Stone, IAEA, INDC(NDS)-0833, 2021). A site's number counts its element's sites in the structure's order.", "The gradients are those of the magnetic state, whose order, uneven filling of the orbitals or slight distortion can give a site a gradient or an asymmetry that the structure's symmetry forbids. Where it makes a site's atoms differ, the largest is given. An NQR line leaves out the hyperfine field of that order, which would split it.", "The remaining notes are on the crystal's structure and ground state.", "r²SCAN puts the magnetic metals Cr, Fe and Co too low in energy beside many of their compounds, so one that has been made can seem unstable, most of all where that element is among its competing phases."], "caution": "Some of these results are doubtful; see the notes after them.", "structure": {"cell": {"a": 5.759, "c": 3.749}, "sites": [["Mo", "3f", 0.4092, 0, 0], ["Co", "3g", 0.7438, 0, 0.5], ["P", "1a", 0, 0, 0], ["P", "2d", "1/3", "2/3", 0.5]], "relaxed_in": "r²SCAN", "starting_structure": "a calculated one from the Alexandria database"}, "values": {"sites": {"Mo": {"Vzz_1e21_V_per_m2": -9.62, "asymmetry": 0.37, "isotope": "95Mo", "quadrupole_coupling_size_MHz": 5.12, "highest_NQR_line_MHz": 1.5}, "Co": {"Vzz_1e21_V_per_m2": 1.01, "asymmetry": 0.29, "Vzz_axis": "along c", "isotope": "59Co", "quadrupole_coupling_size_MHz": 10.3, "highest_NQR_line_MHz": 2.19}, "P1": {"Vzz_1e21_V_per_m2": 4.06, "asymmetry": 0.0}, "P2": {"Vzz_1e21_V_per_m2": 0.94, "asymmetry": 0.0}}}, "ground_state": {"method": "r²SCAN", "program": "dft", "energy_above_hull_meV_per_atom": 7, "magnetic_order": "ferromagnetic", "kind_of_order_is_decided_in_this_method": false}, "notes_on_the_results": {"notes": ["By Löwdin's projections, Co's d orbitals hold 8.00 electrons, and dxy + dx²−y² − (dxz + dyz)/2 − dz² is −0.02, with z along the axis of Vzz. These counts move charge from anions to cations, so they compare only between sites with like neighbours, and to about 0.03 electron. A positive imbalance makes Vzz more positive, but uneven p orbitals, which aren't counted, often outweigh it.", "At Mo, P1 and P2, a coarser mesh of k-points may change the gradient by up to a quarter, or by 0.04 × 10²¹ V/m² where it is small.", "The remaining notes are on the crystal's structure and ground state.", "The crystal lies 7 meV per atom above another structure of this formula, one from the Materials Project in space group Pnma.", "The magnetic order is undecided, since the lowest states are too close to rank with confidence. DFT often gives a metal weak moments that the real one lacks, so this one's may not be real."]}, "run_times": {"this_property": ["r²SCAN single point with electric field gradients, 2 runs (9 atoms, spin-polarised): 52 s (2,057 k-points) and 91 s (4,312 k-points) on 16 vCPUs (AMD EPYC).", "r²SCAN single point (9 atoms, 1,300 k-points, spin-polarised): 2.8 min on 4 vCPUs (AMD EPYC).", "Together these used 49 vCPU-minutes."]}}